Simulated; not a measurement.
{"formula": "CrW3S8", "space_group": "P-6m2", "property": "altermagnetism and spin splitting", "method": {"name": "r²SCAN+rVV10", "program": "dft", "known_error": "Its classing of a given order agreed with a second analysis for all 137 antiferromagnets in our tests, so it is as sure as the calculated order and structure."}, "notes": ["The values leave out spin–orbit coupling.", "The remaining notes are on the crystal's structure and ground state.", "r²SCAN+rVV10 can give a metal moments that are too large, or that the real one lacks, and can choose the wrong order."], "caution": "The crystal's structure or ground state is in some doubt; see the notes after the results.", "structure": {"cell": {"a": 3.165, "c": 24.793}, "sites": [["Cr", "1a", 0, 0, 0], ["W", "1d", "1/3", "2/3", 0.5], ["W", "2g", 0, 0, 0.2488], ["S", "2g", 0, 0, 0.437], ["S", "2h", "1/3", "2/3", 0.0582], ["S", "2i", "2/3", "1/3", 0.1857], ["S", "2i", "2/3", "1/3", 0.3118]], "relaxed_in": "r²SCAN+rVV10", "starting_structure": "a calculated one, made by putting other elements into a structure from the Materials Project or the Crystallography Open Database and relaxing it with the learned potential PET-OMat"}, "values": {"is_altermagnet": false, "largest_spin_moment_within_a_sphere_μB": 1.7}, "ground_state": {"method": "r²SCAN+rVV10", "program": "dft", "energy_above_hull_meV_per_atom": 48, "magnetic_order": "antiferromagnetic"}, "notes_on_the_results": {"notes": ["In the calculated order, spins are opposed in 2/3 of the Cr–Cr pairs at 3.16 Å. The real crystal's pattern can be another.", "It isn't an altermagnet, since a translation takes one spin's atoms to the other's, which makes the two spins' bands the same at every k-point. None of the orders that were searched is one.", "The remaining notes are on the crystal's structure and ground state.", "A non-collinear magnetic order, of which none was calculated, is likely to be lower.", "In its magnetic order, a distortion shifts atoms by up to 0.01 Å, which is averaged out in the structure that is given.", "The ground state's bands, in r²SCAN+rVV10, touch or overlap only slightly, and that functional can close a real gap."]}}